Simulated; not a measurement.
{"series": "Core levels of the products of the adsorption of the monoaminosilanes on bare Cu(100)", "what_changes": "the amino group", "about": "These values are gathered from the members' own records, and the series may have further members that aren't given here. A pair of members is compared in the methods that have both. The methods disagree on it if two put it in opposite orders, each by more than any stated margin, and it's otherwise too close to tell if one is within that margin. Signs are counted likewise. A percentage is null where the mean size is within the margin. Agreement between methods doesn't show that they're right.", "quantities": [{"quantity": "Si 2p3/2 binding energy from the Fermi level, in eV", "methods_and_checks": ["Plane-wave PAW DFT in VASP 6.6.1, as the difference of total energies with and without a core hole, corrected on a surface for the hole's periodic images. Each functional takes the same structure, which r²SCAN+rVV10 in our DFT code relaxed, mostly from a learned potential's proposal. Each element's binding energies are tied to one measured line, so the functionals' agreement on their size shows little, and it's their changes between members that test them. The runs have a frozen core, and on our test molecules r²SCAN's 2p shifts of Al, Si, P and S were on average 6 to 7% larger than all-electron PySCF's, by up to 0.6 eV, and some metals' were off by as large a share or more. A small shift whose initial- and final-state parts nearly cancel can be off by a larger one. A member with unlike atoms of an element gives the sort that its note names. Unless the quantity names an element, that atom can be of another element from one member to the next, as the one that binds comes first. Outside metals each face has its own zero, its vacuum level, so a change of binding energy between faces includes that of their potentials, and spectra wouldn't show it as it stands. Members can differ in their site and coverage, and their own records have the known errors."], "members": [{"member": "SiH3(NiPr2)", "note": "2p3/2 of Si in C6H16NSi, bonded to 2 H and N, and to 4 Cu of the surface; its sort is unchecked against measurements", "r²SCAN": 100.14, "RPBE": 100.17, "PBEsol": 100.18}, {"member": "SiH3(NSi2H6)", "note": "2p3/2 of Si in H8NSi3, bonded to 2 H and N, and to 4 Cu of the surface; its sort is unchecked against measurements", "r²SCAN": 100.4, "RPBE": 100.41, "PBEsol": 100.41}], "agreement": {"margin": 0.1, "all methods": {"on_each_member's_sign": {"agree": 2, "disagree": 0}, "on_each_pair's_order": {"agree": 1, "disagree": 0}}, "RPBE against r²SCAN": {"on_each_member's_sign": {"agree": 2, "disagree": 0}, "on_each_pair's_order": {"agree": 1, "disagree": 0}, "mean_difference": 0.02, "mean_absolute_difference_as_percent_of_the_mean_size": 0.0, "mean_absolute_difference_in_changes_between_members_as_percent_of_their_mean_size": 7.7}, "PBEsol against r²SCAN": {"on_each_member's_sign": {"agree": 2, "disagree": 0}, "on_each_pair's_order": {"agree": 1, "disagree": 0}, "mean_difference": 0.025, "mean_absolute_difference_as_percent_of_the_mean_size": 0.0, "mean_absolute_difference_in_changes_between_members_as_percent_of_their_mean_size": 11.5}}}, {"quantity": "shift of the named atom's line from the free molecule's, in eV", "methods_and_checks": ["Plane-wave PAW DFT in VASP 6.6.1, as the difference of total energies with and without a core hole, corrected on a surface for the hole's periodic images. Each functional takes the same structure, which r²SCAN+rVV10 in our DFT code relaxed, mostly from a learned potential's proposal. Each element's binding energies are tied to one measured line, so the functionals' agreement on their size shows little, and it's their changes between members that test them. The runs have a frozen core, and on our test molecules r²SCAN's 2p shifts of Al, Si, P and S were on average 6 to 7% larger than all-electron PySCF's, by up to 0.6 eV, and some metals' were off by as large a share or more. A small shift whose initial- and final-state parts nearly cancel can be off by a larger one. A member with unlike atoms of an element gives the sort that its note names. Unless the quantity names an element, that atom can be of another element from one member to the next, as the one that binds comes first. Outside metals each face has its own zero, its vacuum level, so a change of binding energy between faces includes that of their potentials, and spectra wouldn't show it as it stands. Members can differ in their site and coverage, and their own records have the known errors."], "members": [{"member": "SiH3(NiPr2)", "note": "2p3/2 of Si in C6H16NSi, bonded to 2 H and N, and to 4 Cu of the surface; counted from free SiH3(NiPr2)'s Si bonded to 3 H and N; its sort is unchecked against measurements", "r²SCAN": -1.69, "RPBE": -1.81, "PBEsol": -1.52}, {"member": "SiH3(NSi2H6)", "note": "2p3/2 of Si in H8NSi3, bonded to 2 H and N, and to 4 Cu of the surface; counted from free SiH3(NSi2H6)'s Si bonded to 3 H and N; its sort is unchecked against measurements", "r²SCAN": -2.17, "RPBE": -2.3, "PBEsol": -2.01}], "agreement": {"margin": 0.1, "all methods": {"on_each_member's_sign": {"agree": 2, "disagree": 0}, "on_each_pair's_order": {"agree": 1, "disagree": 0}}, "RPBE against r²SCAN": {"on_each_member's_sign": {"agree": 2, "disagree": 0}, "on_each_pair's_order": {"agree": 1, "disagree": 0}, "mean_difference": -0.125, "mean_absolute_difference_as_percent_of_the_mean_size": 6.5, "mean_absolute_difference_in_changes_between_members_as_percent_of_their_mean_size": 2.1}, "PBEsol against r²SCAN": {"on_each_member's_sign": {"agree": 2, "disagree": 0}, "on_each_pair's_order": {"agree": 1, "disagree": 0}, "mean_difference": 0.165, "mean_absolute_difference_as_percent_of_the_mean_size": 8.5, "mean_absolute_difference_in_changes_between_members_as_percent_of_their_mean_size": 2.1}}}, {"quantity": "N 1s binding energy from the Fermi level, in eV", "methods_and_checks": ["Plane-wave PAW DFT in VASP 6.6.1, as the difference of total energies with and without a core hole, corrected on a surface for the hole's periodic images. Each functional takes the same structure, which r²SCAN+rVV10 in our DFT code relaxed, mostly from a learned potential's proposal. Each element's binding energies are tied to one measured line, so the functionals' agreement on their size shows little, and it's their changes between members that test them. The runs have a frozen core, and on our test molecules r²SCAN's 2p shifts of Al, Si, P and S were on average 6 to 7% larger than all-electron PySCF's, by up to 0.6 eV, and some metals' were off by as large a share or more. A small shift whose initial- and final-state parts nearly cancel can be off by a larger one. A member with unlike atoms of an element gives the sort that its note names. Unless the quantity names an element, that atom can be of another element from one member to the next, as the one that binds comes first. Outside metals each face has its own zero, its vacuum level, so a change of binding energy between faces includes that of their potentials, and spectra wouldn't show it as it stands. Members can differ in their site and coverage, and their own records have the known errors."], "members": [{"member": "SiH3(NiPr2)", "note": "1s of N in C6H16NSi, bonded to 2 C and Si; its sort is unchecked against measurements", "r²SCAN": 397.92, "RPBE": 397.97, "PBEsol": 398.06}, {"member": "SiH3(NSi2H6)", "note": "1s of N in H8NSi3, bonded to 3 Si, and to Cu of the surface; its sort is unchecked against measurements", "r²SCAN": 397.88, "RPBE": 397.87, "PBEsol": 397.98}], "agreement": {"margin": 0.1, "all methods": {"on_each_member's_sign": {"agree": 2, "disagree": 0}, "on_each_pair's_order": {"agree": 0, "disagree": 0, "too_close_to_tell": 1}}, "RPBE against r²SCAN": {"on_each_member's_sign": {"agree": 2, "disagree": 0}, "on_each_pair's_order": {"agree": 0, "disagree": 0, "too_close_to_tell": 1}, "mean_difference": 0.02, "mean_absolute_difference_as_percent_of_the_mean_size": 0.0, "mean_absolute_difference_in_changes_between_members_as_percent_of_their_mean_size": null}, "PBEsol against r²SCAN": {"on_each_member's_sign": {"agree": 2, "disagree": 0}, "on_each_pair's_order": {"agree": 0, "disagree": 0, "too_close_to_tell": 1}, "mean_difference": 0.12, "mean_absolute_difference_as_percent_of_the_mean_size": 0.0, "mean_absolute_difference_in_changes_between_members_as_percent_of_their_mean_size": null}}}, {"quantity": "shift from the substrate's own line, of a surface atom that the species has changed, in eV", "methods_and_checks": ["Plane-wave PAW DFT in VASP 6.6.1, as the difference of total energies with and without a core hole, corrected on a surface for the hole's periodic images. Each functional takes the same structure, which r²SCAN+rVV10 in our DFT code relaxed, mostly from a learned potential's proposal. Each element's binding energies are tied to one measured line, so the functionals' agreement on their size shows little, and it's their changes between members that test them. The runs have a frozen core, and on our test molecules r²SCAN's 2p shifts of Al, Si, P and S were on average 6 to 7% larger than all-electron PySCF's, by up to 0.6 eV, and some metals' were off by as large a share or more. A small shift whose initial- and final-state parts nearly cancel can be off by a larger one. A member with unlike atoms of an element gives the sort that its note names. Unless the quantity names an element, that atom can be of another element from one member to the next, as the one that binds comes first. Outside metals each face has its own zero, its vacuum level, so a change of binding energy between faces includes that of their potentials, and spectra wouldn't show it as it stands. Members can differ in their site and coverage, and their own records have the known errors."], "members": [{"member": "SiH3(NiPr2)", "note": "2p3/2 of surface Cu bonded to H and 8 Cu, and to Si of the species; its sort is unchecked against measurements", "r²SCAN": 0.21, "RPBE": 0.21, "PBEsol": 0.22}, {"member": "SiH3(NSi2H6)", "note": "2p3/2 of surface Cu bonded to 8 Cu, and to N and Si of the species; its sort is unchecked against measurements", "r²SCAN": -0.05, "RPBE": -0.06, "PBEsol": -0.05}], "agreement": {"margin": 0.1, "all methods": {"on_each_member's_sign": {"agree": 1, "disagree": 0, "too_close_to_tell": 1}, "on_each_pair's_order": {"agree": 1, "disagree": 0}}, "RPBE against r²SCAN": {"on_each_member's_sign": {"agree": 1, "disagree": 0, "too_close_to_tell": 1}, "on_each_pair's_order": {"agree": 1, "disagree": 0}, "mean_difference": -0.005, "mean_absolute_difference_as_percent_of_the_mean_size": 3.8, "mean_absolute_difference_in_changes_between_members_as_percent_of_their_mean_size": 3.8}, "PBEsol against r²SCAN": {"on_each_member's_sign": {"agree": 1, "disagree": 0, "too_close_to_tell": 1}, "on_each_pair's_order": {"agree": 1, "disagree": 0}, "mean_difference": 0.005, "mean_absolute_difference_as_percent_of_the_mean_size": 3.8, "mean_absolute_difference_in_changes_between_members_as_percent_of_their_mean_size": 3.8}}}]}